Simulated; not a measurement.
{"formula": "CaMg3Ge2", "space_group": "C2/m", "property": "Bader charges", "method": {"name": "r²SCAN, with Bader's analysis of the density", "program": "our DFT code", "known_error": "In our tests on over 100 crystals, our DFT code's and VASP's mean charges of an element differed by 0.01 e in the median, and by about 0.3 e at most, in perchlorates, where our DFT code's match a calculation with all the electrons."}, "notes": ["Sites are numbered by element in the order of the structure's list, and are given only where an element's atoms differ by 0.05 e or more.", "A Bader charge is not an oxidation state: in a salt it's usually smaller, and in an alloy it also counts how the atoms share the space.", "Our own script averages the atoms' charges, and gives any maximum of the density on a bond between two like atoms of a non-metal or metalloid to those atoms.", "Electrons between the atoms, as in an electride, count as an atom's unless the density has a maximum there."], "values": {"mean_charges_e": {"Ca": 1.41, "Mg": 1.39, "Ge": -2.72}, "charges_of_unlike_sites_e": {"Mg1": 1.31, "Mg2": 1.48, "Mg3": 1.37, "Ge1": -3.01, "Ge2": -2.43}, "mean_basin_volumes_Å3": {"Ca": 15.9, "Mg": 8.5, "Ge": 45.9}, "electrons_outside_the_atoms_per_formula_unit": 0.14}, "structure": {"cell": {"a": 17.055, "b": 4.33, "c": 8.373, "beta": 119.51}, "sites": [["Ca", "4i", 0.1375, 0, 0.1993], ["Mg", "4i", 0.043, 0, 0.7085], ["Mg", "4i", 0.3195, 0, 0.0888], ["Mg", "4i", 0.3925, 0, 0.4897], ["Ge", "4i", 0.2093, 0, 0.7181], ["Ge", "4i", 0.4931, 0, 0.1469]], "relaxed_in": "r²SCAN", "starting_structure": "a calculated one from the Alexandria database"}, "ground_state": {"method": "r²SCAN", "program": "our DFT code", "energy_above_hull_meV_per_atom": 122, "magnetic_order": "none"}, "notes_on_the_results": {"notes": ["The density has maxima away from the nuclei, whose 0.14 electrons per formula unit belong to no atom."]}, "run_times": {"this_property": ["Our DFT code, r²SCAN single point with Bader charges (12 atoms, 384 k-points): 19 s on 16 vCPUs (Intel Xeon)."]}}